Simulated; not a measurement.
{"formula": "BaSnGe3O9", "space_group": "P-6c2", "property": "Pockels effect", "method": {"name": "r²SCAN perturbation theory for χ⁽²⁾, the Raman tensors, the Born charges and the vibrations at Γ, in a clamped cell at 0 K and at low optical frequency", "program": "The DFT code, with our own scripts for combining those by Veithen, Gonze and Ghosez's formula", "known_error": "In our tests on ten bulk crystals with gaps over 1.5 eV in r²SCAN, a main entry was typically 16% from the measured one and 0.6 to 1.3 times it, but three or four times off against films of AlN and GaN, and other entries were rougher."}, "notes": ["r is in Voigt's notation, with x along a and z along c. Symmetry gives the entries that aren't listed, and all change sign in the inverted crystal.", "Each largest value is over all polarisations of the light and directions of the field. The field's sense, which isn't given, is the one that makes r positive, and its parts' signs follow that.", "A field E changes the refractive index n by −n³rE/2.", "The values leave out spin–orbit coupling.", "The remaining notes are on the crystal's structure and ground state.", "The gap in r²SCAN is typically 20 to 30% too narrow, by our tests."], "values": {"largest_r_pm_per_V": 0.8, "largest_n3r_pm_per_V": 4.22, "largest_n3r_over_the_permittivity_along_the_field_pm_per_V": 0.53, "of_the_largest_r": {"light_polarised": "along a", "field": "at θ = 90° from z and φ = 90° from x", "electrons_part_pm_per_V": 0.12, "ions_part_pm_per_V": 0.67, "clamped_permittivity_along_the_field": 8.02, "vibrations_that_give_most": [{"frequency_cm-1": 97, "part_pm_per_V": 0.38, "kinetic_energy": "69% on Ba and 20% on Ge"}, {"frequency_cm-1": 109, "part_pm_per_V": 0.24, "kinetic_energy": "60% on Ge and 33% on O"}]}, "r_pm_per_V": {"r22": -0.8}, "electrons_parts_pm_per_V": {"r22": -0.12}, "ions_parts_pm_per_V": {"r22": -0.67}, "refractive_indices_for_light_polarised": {"across c": 1.743, "along c": 1.738}}, "structure": {"cell": {"a": 6.927, "c": 10.302}, "sites": [["Ba", "2a", 0, 0, 0], ["Sn", "2c", "1/3", "2/3", 0], ["Ge", "6k", 0.4453, 0.0389, 0.25], ["O", "6k", 0.3979, 0.268, 0.25], ["O", "12l", 0.0989, 0.4092, 0.1091]], "relaxed_in": "r²SCAN", "starting_structure": "a measured one from the Crystallography Open Database"}, "ground_state": {"method": "r²SCAN", "program": "dft", "energy_above_hull_meV_per_atom": 7, "magnetic_order": "none"}, "notes_on_the_results": {"notes": ["The electrons' response keeps r²SCAN's own gap, which is about 3.7 eV on its k-mesh, though a mesh can miss the band edges. The cell is clamped, as above its acoustic resonances, so the part that a piezoelectric strain adds is left out.", "The product n³r is largest for about the same light and field as r.", "The ratio of n³r to the clamped permittivity along the field is largest for about the same light and field as r."]}, "run_times": {"this_property": ["r²SCAN DFPT Raman tensors and χ⁽²⁾ with their ground state (28 atoms, 18 k-points, 48-point k-mesh for the density and further k-points of its own for the field's response): 1.9 min on 16 vCPUs (AMD EPYC).", "r²SCAN DFPT Γ-point phonons, permittivity and Born charges with their ground state (28 atoms, 48 k-points, further k-points of its own for the field's response): 2.0 min on 16 vCPUs (AMD EPYC).", "Together these used 63 vCPU-minutes."]}}